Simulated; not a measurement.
{"material": "amorphous Hf₅₀Pb₅₀ oxide", "family": "optical oxide films and glasses", "design": {"base": "Pb", "second": "Hf", "second_percent": 50, "third": null, "third_percent": 0, "fourth": null, "fourth_percent": 0}, "nominal_atomic_percent": {"Hf": 20.0, "O": 60.0, "Pb": 20.0}, "method": "One cell of this glass, which learned potentials quenched from the melt and DFT then relaxed. One cell's values scatter about the glass's. Springs kept the hot anions from pairing. So fast a quench leaves more disorder than a real glass has, and the composition may really crystallise or unmix. VASP then calculated the cells in r²SCAN+rVV10 at one k-point, without spin. A cell counts as relaxed if no force is over 0.15 eV/Å. A learned potential proposes how the ions follow a strain or a field, and directions in which it slides are pinned. That can leave one cell's modulus a fifth too high. The moduli are Voigt's averages, an upper bound. Neighbours are counted within 1.32 times the cation's usual distance to its three nearest anions, and their means are over the cations. The mean bond length averages each kind of bond's median. The formation energy is from the elements' crystals and molecules, whose runs had their own cutoff and k-meshes, with no correction. The electrons' responses are plain r²SCAN's. The spectrum is of independent electrons on a finer mesh, with the empty bands raised by HSE06's shift. Tauc's line is fitted where α is 30,000 to 200,000 per cm, and no gap is given where it ends well below the cells' lowest transitions. The index is at 633 nm, from ε∞ in a finite field, with that spectrum's dispersion.", "check_against_measurements": {"summary": "Against measurements on dense films and bulk glasses of oxides and oxynitrides, this method's mean error, and its root-mean-square error in a change, were: density 1% low and 5% (45 cases); Young's modulus 18% low and 21% (29 cases); index 1% high and 3% (34 cases); dielectric constant κ 3% low and 37% (76 cases); Tauc gap 13% low and 23% (31 cases, and 1 with no value). Over amorphous materials of all sorts, they were 1% high and 2% for 50 bond lengths, and 1% high and 13% for 53 coordination numbers. No formation energy or thermal conductivity was compared.", "properties": {"density": {"bar": "met", "least_change_taken_as_resolved": "12%"}, "Young's modulus": {"bar": "missed, with an error in a change of 21% (23% among films), against a bar of 11% and 64% for predicting no change", "least_change_taken_as_resolved": "26%"}, "refractive index": {"bar": "missed, with an error in a change of 4.1% among films, against a bar of 3.5% and 19% for predicting no change", "least_change_taken_as_resolved": "7%"}, "dielectric constant κ": {"bar": "missed, with an error in a change of 37% (45% among films), against a bar of 15% and 90% for predicting no change", "least_change_taken_as_resolved": "57%"}, "Tauc gap": {"bar": "missed, with an error in a change of 23%, against a bar of 9% and 39% for predicting no change", "least_change_taken_as_resolved": "26%"}, "mean bond length": {"bar": "missed, with an error in a change of 2.7% among films, against a bar of 2% and 22% for predicting no change", "least_change_taken_as_resolved": "4%"}, "mean coordination number": {"bar": "missed, with an error in a change of 13% (15% among films), against a bar of 10% and 69% for predicting no change", "least_change_taken_as_resolved": "17%"}}}, "atoms_in_the_cell": {"Hf": 20, "O": 60, "Pb": 20}, "density_g_per_cm3": 8.429, "youngs_modulus_gpa": 47.154, "mean_coordination": 5.225, "mean_bond_length_angstrom": 2.215, "formation_energy_ev_per_atom": -2.698, "bulk_modulus_gpa": 48.047, "shear_modulus_gpa": 17.642, "failures": [], "structure_from_the_learned_potential": {"cubic_cell_side_angstrom": 11.986, "positions_angstrom": {"Hf": [[7.794, 5.465, 9.666], [4.432, 5.116, 4.841], [7.746, 8.15, 11.462], [1.887, 2.504, 5.499], [10.086, 1.119, 2.314], [7.153, 11.661, 3.0], [10.151, 9.689, 2.03], [8.312, 9.49, 8.659], [4.714, 0.038, 0.716], [10.027, 2.281, 10.52], [10.856, 4.566, 4.338], [6.871, 2.668, 4.314], [4.949, 9.736, 10.465], [8.241, 3.549, 7.102], [0.89, 4.349, 10.395], [3.878, 1.566, 3.352], [3.511, 2.783, 11.61], [0.58, 3.148, 1.809], [11.436, 3.211, 7.501], [8.001, 11.873, 11.749]], "O": [[6.117, 11.406, 11.066], [5.869, 8.489, 0.129], [4.832, 5.901, 6.651], [7.757, 10.762, 4.707], [9.987, 3.635, 5.991], [5.863, 5.962, 9.414], [8.429, 1.311, 3.555], [0.105, 4.974, 2.635], [11.431, 3.492, 11.966], [7.409, 3.778, 2.743], [3.123, 3.819, 6.154], [11.021, 0.443, 10.381], [6.666, 9.001, 9.771], [2.314, 2.861, 9.948], [8.729, 7.422, 9.725], [2.467, 5.6, 10.363], [10.712, 11.424, 3.221], [3.797, 8.096, 10.068], [1.975, 3.758, 0.51], [0.417, 3.923, 5.633], [6.979, 3.534, 8.705], [5.792, 10.537, 2.141], [5.792, 0.916, 3.874], [2.721, 5.931, 4.328], [5.064, 3.802, 11.07], [3.191, 0.951, 5.287], [11.799, 2.713, 9.539], [9.329, 5.84, 4.143], [7.745, 11.315, 7.799], [8.987, 8.402, 1.002], [9.341, 1.512, 0.45], [4.888, 3.291, 4.039], [0.811, 1.745, 7.089], [4.094, 10.522, 8.698], [3.432, 11.922, 2.316], [8.181, 1.241, 10.257], [5.722, 6.297, 3.917], [10.769, 2.879, 3.113], [6.682, 0.805, 1.137], [7.582, 1.757, 6.177], [8.758, 10.204, 10.794], [0.327, 4.793, 8.339], [3.84, 10.232, 0.127], [11.69, 6.083, 10.781], [1.959, 2.53, 3.412], [7.465, 6.171, 11.64], [9.097, 4.163, 10.633], [10.908, 8.459, 3.345], [8.707, 11.213, 1.649], [6.911, 4.179, 5.659], [1.089, 8.237, 9.117], [11.874, 6.378, 4.997], [10.243, 9.42, 8.378], [8.536, 5.474, 7.765], [3.709, 0.858, 11.169], [4.41, 2.149, 1.406], [0.109, 1.18, 1.592], [11.676, 10.047, 0.911], [7.438, 8.775, 7.013], [9.646, 2.542, 8.324]], "Pb": [[1.095, 6.927, 3.092], [1.654, 7.564, 11.136], [4.485, 8.865, 1.825], [3.016, 8.459, 8.067], [3.656, 0.46, 7.654], [7.541, 6.032, 2.654], [6.636, 1.125, 8.812], [10.17, 5.411, 0.295], [9.166, 0.197, 5.891], [6.981, 6.601, 6.144], [6.941, 3.076, 0.604], [10.117, 7.749, 5.194], [11.145, 10.208, 10.482], [1.122, 0.918, 9.557], [11.011, 7.142, 8.655], [4.738, 6.157, 11.331], [4.713, 4.326, 8.411], [0.987, 11.254, 2.419], [6.237, 10.389, 6.275], [1.645, 5.796, 6.456]]}}, "structure_relaxed_by_dft": {"cubic_cell_side_angstrom": 11.955, "positions_angstrom": {"Hf": [[7.773, 5.48, 9.603], [4.407, 5.11, 4.795], [7.808, 8.091, 11.498], [1.867, 2.439, 5.488], [10.075, 1.16, 2.291], [7.159, 11.666, 2.985], [10.17, 9.719, 2.118], [8.326, 9.496, 8.677], [4.746, 11.946, 0.718], [9.941, 2.288, 10.478], [10.845, 4.621, 4.268], [6.811, 2.7, 4.233], [5.016, 9.546, 10.575], [8.172, 3.69, 6.97], [0.87, 4.226, 10.301], [3.826, 1.561, 3.325], [3.481, 2.748, 11.522], [0.604, 3.15, 1.805], [11.316, 3.218, 7.387], [7.995, 11.839, 11.702]], "O": [[6.152, 11.231, 11.144], [5.92, 8.378, 0.259], [4.782, 5.956, 6.606], [7.756, 10.747, 4.682], [9.906, 3.705, 5.887], [5.843, 5.991, 9.419], [8.402, 1.358, 3.549], [0.1, 5.019, 2.543], [11.398, 3.414, 11.869], [7.39, 3.8, 2.666], [3.1, 3.804, 6.108], [10.808, 0.371, 10.287], [6.747, 8.872, 9.826], [2.196, 2.607, 9.932], [8.833, 7.349, 9.801], [2.512, 5.401, 10.224], [10.612, 11.468, 3.331], [3.838, 7.935, 10.125], [1.969, 3.742, 0.463], [0.39, 3.904, 5.571], [6.956, 3.638, 8.611], [5.791, 10.532, 2.142], [5.765, 0.939, 3.805], [2.689, 5.933, 4.299], [5.033, 3.743, 10.954], [3.107, 0.962, 5.105], [11.664, 2.656, 9.411], [9.296, 5.878, 4.111], [7.854, 11.303, 7.78], [9.072, 8.404, 1.045], [9.303, 1.559, 0.444], [4.844, 3.314, 3.909], [0.634, 1.695, 6.99], [4.183, 10.389, 8.898], [3.391, 11.856, 2.275], [8.093, 1.297, 10.263], [5.62, 6.328, 3.81], [10.724, 2.936, 3.04], [6.685, 0.821, 1.126], [7.531, 1.824, 6.137], [8.763, 10.151, 10.793], [0.327, 4.723, 8.276], [3.841, 10.15, 0.174], [11.709, 5.985, 10.741], [1.922, 2.594, 3.369], [7.426, 6.104, 11.619], [9.06, 4.166, 10.559], [10.921, 8.534, 3.47], [8.727, 11.221, 1.635], [6.798, 4.247, 5.55], [1.116, 8.198, 9.205], [11.843, 6.376, 4.976], [10.265, 9.368, 8.41], [8.461, 5.599, 7.662], [3.906, 0.81, 10.956], [4.321, 2.05, 1.289], [0.112, 1.169, 1.625], [11.728, 10.078, 1.049], [7.373, 8.774, 7.081], [9.499, 2.573, 8.207]], "Pb": [[1.093, 6.981, 3.074], [1.73, 7.367, 11.156], [4.471, 8.825, 1.938], [3.053, 8.415, 8.119], [3.798, 0.569, 8.713], [7.508, 6.066, 2.617], [6.817, 1.272, 8.533], [10.18, 5.373, 0.298], [9.218, 0.259, 5.745], [6.886, 6.712, 6.069], [6.979, 3.086, 0.499], [10.069, 7.739, 5.27], [11.125, 10.095, 10.549], [0.812, 0.766, 9.251], [11.022, 7.1, 8.642], [4.827, 6.082, 11.399], [4.598, 4.411, 8.406], [1.019, 11.27, 2.623], [6.217, 10.461, 6.317], [1.654, 5.76, 6.44]]}}, "run_times": ["melt and quench on the learned potential PET-MAD-S 1.6 (with VASP's single points, to correct its pressure), 6 runs (100 atoms): 7,382 to 7,912 s each on 4 vCPUs (AMD EPYC).", "r²SCAN+rVV10 relaxation in VASP, 6 runs (100 atoms): 523 to 1,856 s each on 16 vCPUs (AMD EPYC, Intel Xeon).", "r²SCAN response to a field in VASP, 3 runs (100 atoms): 1,383 to 3,286 s each on 16 vCPUs (AMD EPYC, Intel Xeon).", "r²SCAN response to a field in VASP (again, by damped steps, as the Born charges had missed their sum rule), 3 runs (100 atoms): 2,037 to 3,852 s each on 16 vCPUs (AMD EPYC, Intel Xeon).", "r²SCAN+rVV10 force constants in VASP, 3 runs (100 atoms): 694 to 1,022 s each on 16 vCPUs (AMD EPYC, Intel Xeon).", "r²SCAN+rVV10 elastic constants in VASP, 6 runs (100 atoms): 1,235 to 2,262 s each on 16 vCPUs (AMD EPYC, Intel Xeon).", "HSE06 levels in VASP, 4 runs (100 atoms): 283 to 528 s each on 16 vCPUs (AMD EPYC, Intel Xeon).", "r²SCAN optical spectrum in VASP, 4 runs (100 atoms): 834 to 1,306 s each on 16 vCPUs (AMD EPYC, Intel Xeon).", "r²SCAN response to a field in VASP, with no result: 24,951 s on 16 vCPUs (AMD EPYC)."]}